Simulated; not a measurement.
{"formula": "MnAu8Zn2", "space_group": "C2/m", "property": "magnetic ground state among collinear orders", "method": {"name": "r²SCAN", "program": "dft", "known_error": "On metals of V to Ni other than oxides and halides in our tests, it told rightly whether a magnet has a net moment or is an antiferromagnet in 82 of 96, made strong magnets' net moments 14% too large on average, and gave moments to 13 of 22 that have no magnetic order. Its competing phases and elements may have used any of our builds. Put on one zero, their energies agreed within 0.13 meV per atom in nine of ten, but about one magnetic run in fifty ended in another state."}, "notes": ["The moments are spins alone, and a site's is that within a sphere whose radius is about 0.4 of its atom's shortest bond.", "A label such as Au4 counts that element's sites, in the structure's order.", "The values with spin–orbit coupling rest on a further run, with no atom moved and the spins started along c. All the others leave it out.", "The polarisation is averaged over about 0.1 eV.", "Moments that are too large can reverse the polarisation's sign, as they do in iron.", "In our tests r²SCAN made most magnetic metals' net moments too large, a few by over half. A weak moment can be several times too large, and even a large one may not be real."], "caution": "Some of these results are doubtful; see the notes after them.", "structure": {"cell": {"a": 14.457, "b": 4.086, "c": 6.602, "beta": 109.47}, "sites": [["Mn", "2a", 0, 0, 0], ["Au", "4i", 0.1038, 0, 0.4569], ["Au", "4i", 0.1771, 0, 0.9205], ["Au", "4i", 0.3528, 0, 0.794], ["Au", "4i", 0.4595, 0, 0.2678], ["Zn", "4i", 0.2815, 0, 0.3458]], "relaxed_in": "r²SCAN", "starting_structure": "a calculated one from the Alexandria database"}, "values": {"magnetic_order": "ferromagnetic", "kind_of_order_is_decided_in_this_method": true, "net_moment_μB_per_formula_unit": 4.57, "magnetisation_T": 0.29, "site_moments_μB": {"Mn": 4.32, "Au4": 0.03}, "spin_polarisation_at_fermi_level_percent": 4, "with_spin_orbit": {"sizes_of_spin_moments_μB": {"Mn": 4.3}, "net_spin_moment_μB_per_formula_unit": 4.47}, "without_it_on_the_same_k_points": {"sizes_of_spin_moments_μB": {"Mn": 4.3}, "net_spin_moment_μB_per_formula_unit": 4.47}, "list_of_orders": [{"order": "parallel spins", "energy_meV_per_magnetic_atom": 0}, {"order": "spins opposed in none of the Mn–Mn pairs at 4.09 Å, all at 6.58 Å and none at 7.51 Å", "energy_meV_per_magnetic_atom": 7.2}, {"order": "spins opposed in all of the Mn–Mn pairs at 4.09 Å, all at 6.58 Å and half at 7.51 Å", "energy_meV_per_magnetic_atom": 14.8}, {"order": "spins opposed in half of the Mn–Mn pairs at 4.09 Å, none at 6.58 Å and 1/4 at 7.51 Å", "energy_meV_per_magnetic_atom": 25}]}, "ground_state": {"method": "r²SCAN", "program": "dft", "energy_above_hull_meV_per_atom": 9}, "notes_on_the_results": {"notes": ["By their coarse meshes of k-points, the list's energies can be several meV off.", "This is the lowest state found from seven collinear starts. The list's distances and energies, per Mn, are from rougher runs with fewer k-points, on the structure relaxed from parallel spins. With the two compared states relaxed and with the full k-points, the best other state lies 10.8 meV per Mn higher. The list leaves out further states, from +25 up."]}}